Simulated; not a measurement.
{"formula": "Rb2TiCl2F4", "space_group": "C2/m", "property": "effective masses", "method": {"name": "r²SCAN without spin–orbit coupling or phonons, as the bare bands' conductivity masses, averaged over each edge's carriers at 300 K", "program": "The DFT code and BoltzTraP2 26.3.1"}, "notes": ["A carrier's mass is the harmonic mean over directions.", "The distance to the next band is the least at one k-point, among the states within 0.1 eV of the edge.", "A density-of-states mass gives the effective density of states at 300 K, and can lie under the conductivity mass where a band isn't parabolic.", "Values are capped at 50 mₑ. A heavier mass is only rough, and the interpolation's noise can make it far too light.", "Coordinates of k are in the reciprocal axes of the conventional cell.", "The remaining notes are on the crystal's structure and ground state.", "The gap of a halide in r²SCAN is typically 25 to 35% too narrow, by our tests."], "caution": "Some of these results are doubtful; see the notes after them.", "structure": {"cell": {"a": 12.087, "b": 6.173, "c": 5.116, "beta": 93.04}, "sites": [["Rb", "4i", 0.3612, 0, 0.346], ["Ti", "2a", 0, 0, 0], ["Cl", "4i", 0.1817, 0, 0.8263], ["F", "8j", 0.0461, 0.2165, 0.2323]], "relaxed_in": "r²SCAN", "starting_structure": "a calculated one from the Alexandria database"}, "values": {"electron_mass_mₑ": 34, "electron_masses_by_direction_mₑ": {"at 3° from a": 14, "along b": "over 50", "at 3° from the normal to the ab plane": "over 50"}, "electron_density_of_states_mass_mₑ": 29, "effective_density_of_conduction_states_at_300_K_per_cm3": 3.9e+21, "conduction_bottom_at": "Γ", "distance_to_the_next_conduction_band_eV": 0.0, "hole_mass_mₑ": 7.7, "hole_masses_by_direction_mₑ": {"along b": 3.1, "at 11° from a": 22, "at 11° from the normal to the ab plane": "over 50"}, "hole_density_of_states_mass_mₑ": 11, "effective_density_of_valence_states_at_300_K_per_cm3": 8.9e+20, "valence_top_at": "zone-boundary point k = (1, 0, 0)", "distance_to_the_next_valence_band_eV": 0.01}, "ground_state": {"method": "r²SCAN", "program": "dft", "energy_above_hull_meV_per_atom": 29, "magnetic_order": "none"}, "notes_on_the_results": {"notes": ["Electrons, whose edge lies at Γ: 14.5 mₑ at 3° from a, 65 along b and 200 at 3° from the normal to the ab plane, with a harmonic mean of 33.7. Their density-of-states mass, with all bands and valleys, is 28.8 mₑ. At the edge's own wavevector, the next band lies 0.05 eV higher. Among the states within 0.1 eV of the edge, that vertical distance falls to zero.", "Holes, whose edge lies at the zone-boundary point k = (1, 0, 0): 3.06 mₑ along b, 22.5 at 11° from a and 63 at 11° from the normal to the ab plane, with a harmonic mean of 7.74. Their density-of-states mass, with all bands and valleys, is 10.8 mₑ. At the edge's own wavevector, the next band lies 0.14 eV lower. Among the states within 0.1 eV of the edge, that vertical distance falls to about 0.01 eV."], "on_the_method": {"known_error": "We have no test on bands as narrow as its electrons' and holes', whose masses depend strongly on the functional, and whose real carriers often hop as small polarons."}}, "run_times": {"this_property": ["r²SCAN single point with band energies (9 atoms, 48 k-points, bands at 85 k-points): 12 s on 4 vCPUs (Intel Xeon).", "r²SCAN single point with band energies, 4 runs (9 atoms, 48 k-points): from 4 s (bands at 126 k-points) to 8 s (bands at 320 k-points) on 16 vCPUs (Intel Xeon), summing to 27 s.", "BoltzTraP2, band interpolation and Boltzmann transport (9 atoms, 6 bands, 469 irreducible k-points): 7 s on 4 vCPUs (Intel Xeon).", "Together these used 8.5 vCPU-minutes."]}}